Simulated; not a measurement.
{"formula": "CaAu3AlSn", "space_group": "C2/c", "property": "Bader charges", "method": {"name": "r²SCAN, with Bader's analysis of the density", "program": "our DFT code", "known_error": "In our tests on over 100 crystals, our DFT code's and VASP's mean charges of an element differed by 0.01 e in the median, and by about 0.3 e at most, in perchlorates, where our DFT code's match a calculation with all the electrons."}, "notes": ["Sites are numbered by element in the order of the structure's list, and are given only where an element's atoms differ by 0.05 e or more.", "A Bader charge is not an oxidation state: in a salt it's usually smaller, and in an alloy it also counts how the atoms share the space.", "Our own script averages the atoms' charges, and gives any maximum of the density on a bond between two like atoms of a non-metal or metalloid to those atoms.", "Electrons between the atoms, as in an electride, count as an atom's unless the density has a maximum there.", "The values leave out spin–orbit coupling."], "values": {"mean_charges_e": {"Ca": 1.45, "Au": -1.28, "Al": 1.93, "Sn": 0.45}, "charges_of_unlike_sites_e": {"Au1": -1.07, "Au2": -1.39}, "mean_basin_volumes_Å3": {"Ca": 13.9, "Au": 28.5, "Al": 7.2, "Sn": 23.9}}, "structure": {"cell": {"a": 6.49, "b": 14.207, "c": 5.967, "beta": 108.5}, "sites": [["Ca", "4e", 0, 0.2296, 0.25], ["Au", "4e", 0, 0.8047, 0.25], ["Au", "8f", 0.2137, 0.4257, 0.4223], ["Al", "4e", 0, 0.9864, 0.25], ["Sn", "4e", 0, 0.6119, 0.25]], "relaxed_in": "r²SCAN", "starting_structure": "a calculated one from the Alexandria database"}, "ground_state": {"method": "r²SCAN", "program": "our DFT code", "energy_above_hull_meV_per_atom": 112, "magnetic_order": "none"}, "run_times": {"this_property": ["Our DFT code, r²SCAN single point with Bader charges (12 atoms, 336 k-points): 17 s on 16 vCPUs (Intel Xeon)."]}}